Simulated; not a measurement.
{"formula": "MgZnSe2", "space_group": "P-4m2", "property": "a dopant's or impurity's charge states, levels and formation energy", "of": {"defect": "interstitial Ru"}, "series": ["Guests between the atoms in MgZnSe2 (P-4m2)", "Ru between the atoms in different crystals"], "results": {"r²SCAN+rVV10": {"method": {"name": "r²SCAN+rVV10 supercell at one k-point, searched from several starting structures in PBEsol, corrected for its size, and set against HSE06's band edges, with the energies of the states that are stable or nearly so from a larger supercell of 96 atoms", "program": "VASP 6.6.1 for the supercells and the alignment of the band edges, and our DFT code for the host's permittivities, gap in HSE06 and competing phases, with our own scripts for the search, the relaxations and the size correction", "known_error": "As it's run here, against 10 measured levels of interstitials (all in Si or Ge), this method was 0.08 eV off on average, or 7% of the gap (18% at worst), where guessing mid-gap is 27% off. Any that it didn't find in the gap (2) count as at its edge. That passed our mark. As it's run here, against 33 measured levels of 4d and 5d metals on a site (21 in Si or Ge), this method was 0.18 eV off on average, or 14% of the gap (35% at worst), and mostly too high, where guessing mid-gap is 26% off. Any that it didn't find in the gap (5) count as at its edge. That passed our mark. The tests of the method as it's run here weren't blind: the calculation, and our rules for which values count, were refined after results on those cases had been seen, though nothing was fitted to them. Formation energies were checked only for 8 interstitial 3d metals in Si, and were 0.43 eV (16%) from measured ones on average, and mostly too low.", "formation_energies": "They are VASP's, all lowered by 0.06 eV, which is our DFT code's difference from it on single points at a charge of +1, each with its own elements. That is because VASP's PAW files here are lighter."}, "values": {"host_band_gap_in_HSE06_eV": 2.94, "stable_charges": [2, 1, 0, -1], "transition_levels": [{"charges": "+2/+1", "above_valence_band_eV": 1.2, "below_conduction_band_eV": 1.74}, {"charges": "+1/0", "above_valence_band_eV": 1.89, "below_conduction_band_eV": 1.05}, {"charges": "0/-1", "above_valence_band_eV": 2.9, "below_conduction_band_eV": 0.04}], "formation_energy_with_fermi_level_at_valence_band_top_eV": {"+3": 0.91, "+2": 0.57, "+1": 1.78, "0": 3.67, "-1": 6.56, "-2": 9.68}, "formation_energy_with_fermi_level_in_mid_gap_eV": 3.25, "growth_for_these_energies": {"favours_the_defect": "most", "chemical_potentials_from_elements_at_0_K_eV": {"Ru": 0.0}, "in_equilibrium_with": ["elemental Ru"]}, "unpaired_electrons": {"+2": 0, "+1": 1, "0": 2, "-1": 1}, "capture_of_a_carrier": {"charge_before": 2, "captures": "electron", "zero_phonon_line_eV": 1.74, "relaxation_energy_eV": 0.49, "mean_phonon_energy_meV": 21, "huang_rhys_factor": 23.4, "classical_barrier_to_nonradiative_capture_eV": 0.78, "emission_peak_if_radiative_eV": 1.25, "emission_width_at_300_K_eV": 0.39}}, "bader_charges": {"method": "Bader's partition of r²SCAN+rVV10's density in our DFT code, on VASP's structures and spins, in units of e. They are usually much smaller than formal charges.", "by_the_cell's_charge": {"+2": {"guest": 0.33, "nearest_neighbours": [{"element": "Mg", "count": 2, "mean_charge": 1.65, "in_the_perfect_crystal": 1.64}, {"element": "Zn", "count": 2, "mean_charge": 0.86, "in_the_perfect_crystal": 0.85}, {"element": "Se", "count": 6, "mean_charge": -1.11, "in_the_perfect_crystal": -1.25}]}, "+1": {"guest": 0.13, "nearest_neighbours": [{"element": "Mg", "count": 2, "mean_charge": 1.65, "in_the_perfect_crystal": 1.64}, {"element": "Zn", "count": 2, "mean_charge": 0.83, "in_the_perfect_crystal": 0.85}, {"element": "Se", "count": 6, "mean_charge": -1.16, "in_the_perfect_crystal": -1.25}]}, "0": {"guest": -0.08, "nearest_neighbours": [{"element": "Mg", "count": 2, "mean_charge": 1.64, "in_the_perfect_crystal": 1.64}, {"element": "Zn", "count": 2, "mean_charge": 0.79, "in_the_perfect_crystal": 0.85}, {"element": "Se", "count": 6, "mean_charge": -1.21, "in_the_perfect_crystal": -1.25}]}, "−1": {"guest": -0.36, "nearest_neighbours": [{"element": "Mg", "count": 2, "mean_charge": 1.64, "in_the_perfect_crystal": 1.64}, {"element": "Zn", "count": 2, "mean_charge": 0.65, "in_the_perfect_crystal": 0.85}, {"element": "Se", "count": 3, "mean_charge": -1.18, "in_the_perfect_crystal": -1.25}]}}}, "second_code": {"method": "Our DFT code repeated the stable states in r²SCAN+rVV10 as single points on VASP's structures and spins, with its own PAW files and its own energies of the elements. It then searched each for a lower electronic state, with the spin free and the atoms held. The structures, the band edges, any change in a larger supercell and any hydrogen-like estimate are taken from the first calculation, so those aren't checked.", "levels_above_valence_band": {"(+2/+1)": {"VASP_eV": 1.2, "dft_eV": 1.18, "difference_as_percent_of_the_gap": -0.8}, "(+1/0)": {"VASP_eV": 1.89, "dft_eV": 1.86, "difference_as_percent_of_the_gap": -0.9}, "(0/−1)": {"VASP_eV": 2.9, "dft_eV": 2.95, "difference_as_percent_of_the_gap": 1.6}}, "formation_energy_from_the_elements_in_mid_gap": {"VASP_eV": 3.31, "dft_eV": 3.25, "difference_as_percent": -1.8}, "search_by_charge": {"+2": "It found no state more than 0.05 eV lower.", "+1": "It found no state more than 0.05 eV lower.", "0": "It found no state more than 0.05 eV lower.", "−1": "It found no state more than 0.05 eV lower."}}, "g0w0": {"method": "Our DFT code ran G₀W₀ from r²SCAN, without spin–orbit coupling, on the host's own cell, with a k-mesh of 4×4×3, and on the defect's closed shells, with the supercell's 48 sites and one k-point. A closed shell's quasiparticle gives the level with the atoms held, and our own code corrects that for the cell's size, taking its charge as a point. VASP's energy of the relaxation that follows is added where an electron leaves, and subtracted where one arrives. A level that takes several electrons at once is the mean of its steps. These levels weren't converged in the cell's size or checked against measurements, and a d or f level can depend strongly on the functional from which G₀W₀ starts.", "host's_gap_eV": 3.52, "levels": {"(+2/+1)": {"r²SCAN+rVV10's_level_as_percent_of_HSE06's_gap": 41, "G₀W₀'s_level_above_its_valence_band_eV": 1.55, "as_percent_of_its_gap": 44, "steps": [{"from_charge": 2, "to_charge": 1, "G₀W₀'s_level_with_the_atoms_held_eV": 2.05, "r²SCAN+rVV10's_relaxation_energy_eV": 0.49, "change_in_a_larger_supercell_eV": -0.01}]}}}}, "HSE06": {"method": {"name": "HSE06 supercell at one k-point, with the atoms relaxed from where r²SCAN+rVV10 left them after a search in PBEsol, and corrected for its size, with r²SCAN+rVV10's changes of energy in a larger supercell of 96 atoms", "program": "Our DFT code, after the semilocal runs in VASP 6.6.1, with our own scripts for the search, the relaxations and the size correction", "known_error": "As it's run here, against 9 measured levels of interstitials (all in Si or Ge), this method was 0.13 eV off on average, or 12% of the gap (28% at worst), where guessing mid-gap is 26% off. Any that it didn't find in the gap (2) count as at its edge. That missed our pass mark, since it lacked over a fifth of the levels. It gave no value for 1 more. As it's run here, against 33 measured levels of 4d and 5d metals on a site (21 in Si or Ge), this method was 0.12 eV off on average, or 10% of the gap (32% at worst), and mostly too high, where guessing mid-gap is 26% off. Any that it didn't find in the gap (6) count as at its edge. That passed our mark. The tests of the method as it's run here weren't blind: the calculation, and our rules for which values count, were refined after results on those cases had been seen, though nothing was fitted to them."}, "values": {"host_band_gap_eV": 2.94, "stable_charges": [2, 1, 0], "transition_levels": [{"charges": "+2/+1", "above_valence_band_eV": 1.18, "below_conduction_band_eV": 1.76}, {"charges": "+1/0", "above_valence_band_eV": 1.98, "below_conduction_band_eV": 0.96}], "capture_of_a_carrier": {"charge_before": 2, "captures": "electron", "zero_phonon_line_eV": 1.76, "relaxation_energy_eV": 0.57, "mean_phonon_energy_meV": 21, "huang_rhys_factor": 27.1, "classical_barrier_to_nonradiative_capture_eV": 0.63, "emission_peak_if_radiative_eV": 1.19, "emission_width_at_300_K_eV": 0.41}}}, "DD-RSH-CAM": {"method": {"name": "DD-RSH-CAM supercell at one k-point, with the atoms relaxed from where r²SCAN+rVV10 left them after a search in PBEsol, and corrected for its size, with r²SCAN+rVV10's changes of energy in a larger supercell of 96 atoms", "program": "Our DFT code, after the semilocal runs in VASP 6.6.1, with our own scripts for the search, the relaxations and the size correction", "known_error": "As it's run here, against 9 measured levels of interstitials (all in Si or Ge), this method was 0.23 eV off on average, or 20% of the gap (54% at worst), and mostly too high, where guessing mid-gap is 26% off. Any that it didn't find in the gap (2) count as at its edge. That missed our pass mark, since it lacked over a fifth of the levels. It gave no value for 1 more. As it's run here, against 31 measured levels of 4d and 5d metals on a site (21 in Si or Ge), this method was 0.17 eV off on average, or 13% of the gap (32% at worst), and mostly too high, where guessing mid-gap is 25% off. Any that it didn't find in the gap (6) count as at its edge. That passed our mark. It gave no value for 2 more. The tests of the method as it's run here weren't blind: the calculation, and our rules for which values count, were refined after results on those cases had been seen, though nothing was fitted to them."}, "values": {"host_band_gap_eV": 3.75, "stable_charges": [2, 1, 0], "transition_levels": [{"charges": "+2/+1", "above_valence_band_eV": 1.5, "below_conduction_band_eV": 2.25}, {"charges": "+1/0", "above_valence_band_eV": 2.35, "below_conduction_band_eV": 1.4}]}}}, "formation_energy_from_the_elements_in_mid_gap": {"about": "The guest comes from its element at 0 K, and any atom that it replaces returns to its own, so no compound limits their chemical potentials. The Fermi level is in the middle of HSE06's gap, and each method has its own lowest charge there. The elements have r²SCAN's structures and magnetic orders in each method, but for weak moments and moves worth under 0.05 eV, and any change that r²SCAN found in a larger supercell is added in each. Unless it's noted otherwise, the r²SCAN and rev-vdW-DF2 values are VASP's, shifted by our DFT code's difference from it on single points in r²SCAN. The HSE06 value comes from the same code and supercells as its levels, with no dispersion forces. The rev-vdW-DF2 value comes from single points in VASP on r²SCAN's structures and spins, at each charge within 0.5 eV of the lowest in r²SCAN. HSE06's and rev-vdW-DF2's formation energies haven't been checked against measurements. HSE06's value rests on elemental Ru, and a hybrid is poorly suited to a metal with partly filled d bands.", "r²SCAN+rVV10": {"program": "VASP, shifted towards our DFT code", "charge": 1, "energy_eV": 3.25}, "HSE06": {"program": "our DFT code", "charge": 1, "energy_eV": 2.62, "by_charge_with_fermi_level_at_valence_band_top_eV": {"+2": -0.03, "+1": 1.15, "0": 3.13}}, "rev-vdW-DF2": {"program": "VASP, shifted towards our DFT code", "charge": 1, "energy_eV": 3.41}, "agreement": {"on_the_sign": "they agree", "spread_eV": 0.79, "spread_as_percent_of_the_mean_size": 26}}, "explaining_quantities": {"about": "These are for the first supercell, and the charges that came out stable, except those whose energy is only an estimate. Each functional relaxes from the last one's structure, and stops once it's predicted to gain under 8 meV more (16 in r²SCAN, after its first step), so distances may be a few hundredths of an Å off its own minimum, or still the last one's. One k-point can split bonds that should be equal, by as much as 6% for a soft centre in a narrow gap, and so a splitting of that size doesn't show a real distortion. A guest's move off its site may be false too. Orbitals are Kohn–Sham ones at the supercell's one k-point, which misses the band edges, and count from that functional's own valence-band top with no correction for the cell's charge, so they aren't transition levels. The nearest atoms needn't all be bonded.", "host_band_edges_on_r²SCAN+rVV10's_structure_with_the_mean_potentials_aligned": {"r²SCAN+rVV10": {"valence_band_top_eV": 0.0, "conduction_band_bottom_eV": 2.42}, "HSE06": {"valence_band_top_eV": -0.35, "conduction_band_bottom_eV": 2.6}}, "host_static_permittivity_in_r²SCAN_principal_values": [7.8, 8.1, 8.1], "r²SCAN+rVV10": {"moments_and_shares": "within VASP's atomic spheres", "by_charge": {"+2": {"nearest_atoms_Å": {"Se": [2.7, 2.7, 2.71, 2.73, 2.75, 2.8], "Zn": [2.73, 2.76], "Mg": [2.81, 2.84]}, "largest_move_of_a_host_atom_Å": 0.32, "the_cell's_moment_μB": 0, "highest_filled_orbital": {"eV": 0.12, "percent_on_the_guest": 68}, "lowest_empty_orbital": {"eV": 1.72, "percent_on_the_guest": 69}}, "+1": {"nearest_atoms_Å": {"Zn": [2.61, 2.65], "Se": [2.71, 2.72, 2.73, 2.81, 2.98, 3.01], "Mg": [2.76, 2.78]}, "largest_move_of_a_host_atom_Å": 0.28, "the_cell's_moment_μB": 1, "moment_on_the_guest_μB": 0.86, "highest_filled_orbital": {"eV": 1.13, "percent_on_the_guest": 69}, "lowest_empty_orbital": {"eV": 1.93, "percent_on_the_guest": 70}}, "0": {"nearest_atoms_Å": {"Zn": [2.54, 2.54], "Mg": [2.71, 2.72], "Se": [2.84, 2.89, 2.89, 2.9, 2.9, 3.0]}, "largest_move_of_a_host_atom_Å": 0.16, "the_cell's_moment_μB": 2, "moment_on_the_guest_μB": 1.72, "highest_filled_orbital": {"eV": 1.58, "percent_on_the_guest": 73}, "lowest_empty_orbital": {"eV": 3.37, "percent_on_the_guest": 19}}, "-1": {"nearest_atoms_Å": {"Zn": [2.41, 2.51], "Se": [2.49, 2.51, 2.78], "Mg": [2.79, 2.89]}, "largest_move_of_a_host_atom_Å": 1.72, "the_cell's_moment_μB": 1, "moment_on_the_guest_μB": 0.89, "highest_filled_orbital": {"eV": 1.54, "percent_on_the_guest": 80}, "lowest_empty_orbital": {"eV": 2.39, "percent_on_the_guest": 81}}}}, "HSE06": {"moments_and_shares": "Hirshfeld's and Voronoi's, in our DFT code", "by_charge": {"+2": {"nearest_atoms_Å": {"Se": [2.67, 2.67, 2.68, 2.7, 2.71, 2.76], "Zn": [2.76, 2.78], "Mg": [2.82, 2.84]}, "largest_move_of_a_host_atom_Å": 0.33, "the_cell's_moment_μB": 0, "highest_filled_orbital": {"eV": -0.13, "percent_on_the_guest": 37}, "lowest_empty_orbital": {"eV": 2.58, "percent_on_the_guest": 52}}, "+1": {"nearest_atoms_Å": {"Zn": [2.63, 2.67], "Se": [2.68, 2.69, 2.7, 2.78, 2.95, 2.99], "Mg": [2.76, 2.78]}, "largest_move_of_a_host_atom_Å": 0.28, "the_cell's_moment_μB": 1, "moment_on_the_guest_μB": 0.82, "highest_filled_orbital": {"eV": 0.96, "percent_on_the_guest": 49}, "lowest_empty_orbital": {"eV": 2.91, "percent_on_the_guest": 54}}, "0": {"nearest_atoms_Å": {"Zn": [2.55, 2.55], "Mg": [2.71, 2.72], "Se": [2.82, 2.87, 2.88, 2.88, 2.89, 3.0]}, "largest_move_of_a_host_atom_Å": 0.16, "the_cell's_moment_μB": 2, "moment_on_the_guest_μB": 1.66, "highest_filled_orbital": {"eV": 1.48, "percent_on_the_guest": 54}, "lowest_empty_orbital": {"eV": 3.95, "percent_on_the_guest": 4}}}}, "DD-RSH-CAM": {"moments_and_shares": "Hirshfeld's and Voronoi's, in our DFT code", "by_charge": {"+2": {"nearest_atoms_Å": {"Se": [2.66, 2.67, 2.67, 2.69, 2.7, 2.74], "Zn": [2.78, 2.8], "Mg": [2.82, 2.84]}, "largest_move_of_a_host_atom_Å": 0.33, "the_cell's_moment_μB": 0, "highest_filled_orbital": {"eV": -0.29, "percent_on_the_guest": 8}, "lowest_empty_orbital": {"eV": 3.56, "percent_on_the_guest": 52}}, "+1": {"nearest_atoms_Å": {"Zn": [2.65, 2.69], "Se": [2.69, 2.69, 2.7, 2.77, 2.95, 2.98], "Mg": [2.75, 2.77]}, "largest_move_of_a_host_atom_Å": 0.28, "the_cell's_moment_μB": 1, "moment_on_the_guest_μB": 0.86, "highest_filled_orbital": {"eV": 0.73, "percent_on_the_guest": 41}, "lowest_empty_orbital": {"eV": 3.94, "percent_on_the_guest": 53}}, "0": {"nearest_atoms_Å": {"Zn": [2.56, 2.56], "Mg": [2.69, 2.7], "Se": [2.83, 2.87, 2.88, 2.88, 2.88, 2.98]}, "largest_move_of_a_host_atom_Å": 0.15, "the_cell's_moment_μB": 2, "moment_on_the_guest_μB": 1.74, "highest_filled_orbital": {"eV": 1.44, "percent_on_the_guest": 65}, "lowest_empty_orbital": {"eV": 4.76, "percent_on_the_guest": 3}}}}}, "structure": {"host": {"relaxed_in": "r²SCAN+rVV10", "relaxed_by": "our DFT code", "cell": {"a": 4.081, "c": 5.816}, "sites": [["Mg", "1a", 0, 0, 0], ["Zn", "1c", 0.5, 0.5, 0.5], ["Se", "2g", 0, 0.5, 0.2628]], "starting_structure": "an ordered model of a disordered alloy, made by putting other elements into a structure from the Materials Project or the Crystallography Open Database and relaxing it with the learned potential PET-OMat"}, "defect_in_r²SCAN+rVV10": {"supercell_vectors_Å": [[-4.081, -8.161, -5.816], [4.081, -8.161, 5.816], [-8.161, 4.081, 5.816]], "the_16_nearest_atoms_from_the_guest_by_charge_Å": {"+2": [["Se", -1.92, 1.91, 0.03], ["Se", -0.02, -0.01, 2.7], ["Se", -1.93, -1.91, 0.06], ["Se", 1.94, -1.92, 0.02], ["Zn", 0.04, 2.24, 1.56], ["Se", 1.95, 1.93, 0.0], ["Zn", 0.03, -2.25, 1.59], ["Se", 0.01, 0.02, -2.8], ["Mg", -2.27, -0.01, -1.66], ["Mg", 2.3, -0.01, -1.67], ["Mg", -1.98, -4.02, -1.47], ["Zn", -4.06, 1.96, 1.4], ["Mg", -2.0, 4.03, -1.48], ["Mg", 2.06, 0.03, 4.27], ["Zn", 4.08, -1.98, 1.4], ["Zn", 4.09, 1.98, 1.41]], "+1": [["Zn", 0.14, 2.19, 1.41], ["Zn", -0.11, -2.21, 1.47], ["Se", -0.03, -0.02, 2.71], ["Se", -1.96, 1.89, -0.01], ["Se", 1.97, -1.9, 0.04], ["Mg", -2.24, -0.11, -1.6], ["Mg", 2.29, 0.08, -1.59], ["Se", 0.03, 0.04, -2.81], ["Se", -2.12, -2.08, 0.03], ["Se", 2.16, 2.1, -0.02], ["Zn", -4.04, 1.93, 1.4], ["Mg", 2.04, -0.03, 4.24], ["Mg", -2.01, 3.99, -1.52], ["Zn", 4.07, -1.93, 1.42], ["Mg", 2.02, -4.03, -1.43], ["Zn", 0.04, -2.01, -4.29]], "0": [["Zn", -0.02, 2.1, 1.42], ["Zn", 0.0, -2.11, 1.42], ["Mg", 2.18, 0.0, -1.62], ["Mg", -2.17, -0.01, -1.64], ["Se", -0.02, -0.01, 2.84], ["Se", -2.08, 2.0, -0.07], ["Se", 2.08, 2.02, -0.03], ["Se", -2.07, -2.02, -0.04], ["Se", 2.09, -2.02, -0.03], ["Se", 0.0, 0.0, -3.0], ["Mg", 2.06, 0.01, 4.27], ["Zn", -4.09, 1.99, 1.33], ["Zn", -4.09, -2.04, 1.35], ["Zn", 4.09, 2.03, 1.36], ["Zn", 4.1, -2.02, 1.38], ["Mg", -2.08, -0.01, 4.3]], "-1": [["Zn", -0.09, 0.75, 2.29], ["Se", 2.38, 0.38, 0.59], ["Zn", -0.05, -2.11, 1.35], ["Se", -2.4, 0.48, 0.59], ["Se", -0.11, -1.55, -2.31], ["Mg", 2.02, -1.76, -0.78], ["Mg", -2.24, -1.66, -0.78], ["Mg", 1.91, 2.46, -0.71], ["Se", -0.12, 2.47, -2.24], ["Mg", -2.28, 2.54, -0.85], ["Zn", -0.12, 0.48, -3.7], ["Se", -0.1, -1.34, 3.7], ["Se", -2.1, -3.56, 0.86], ["Se", 1.94, -3.66, 0.87], ["Se", -0.11, 2.69, 3.69], ["Zn", 4.1, 0.43, 2.33]]}}}, "notes": {"on all the methods": ["Charges from +4 to −2 were calculated, in a supercell of 48 atoms whose images lie 10.8 Å apart. There, at one mean-value k-point, away from Γ, VASP relaxed 189 defect structures with PBEsol, and then, with r²SCAN+rVV10, the best at each charge that the defect held. A relaxation stops, often at its first step in the second functional, once it is predicted to gain under 4 meV more in the first or 8 meV in the second (16 after its first step), and that gain is counted. One that runs out of steps may have up to 50 meV left. The size correction (after Kumagai and Oba) uses a static permittivity of 7.8 to 8.1 by axis. Of the structures in PBEsol, 124 began from random places, at charges of +3, +2, +1, 0, −1 and −2. An earlier best structure at each such charge was also relaxed further in PBEsol, towards a tolerance of 0.2 meV. Where PBEsol left other forms near the best there, the lowest few were relaxed in r²SCAN+rVV10 too. Last, five in PBEsol began from the best structure of a nearby charge. That stage, with its finds carried to nearby charges, lowered the first supercell's own state by 0.07 eV at +3, 0.10 eV at −1 and 0.42 eV at −2. Since the first supercell's size can decide between close structures, two more of them, at charges of +1 and 0, were relaxed in r²SCAN+rVV10 in a larger one too. No clearly lower state came of that.", "Only its likeliest places and some random ones were calculated, so a lower one may have been missed.", "A guest that takes a host atom's site, and leaves that atom between the others, can count as this defect too, but the search often misses such forms. The values aren't compared with those of the two as separate defects, which may cost less.", "Only the nearest neighbours are listed, so longer bonds may be left out.", "Every value leaves out spin–orbit coupling, which in r²SCAN+rVV10 narrows the host's gap by 0.12 eV (5%).", "The host was relaxed with its symmetry kept. On a coarser k-mesh that both codes took, VASP's gap with the supercell's PAW files differs from our DFT code's in HSE06 by −0.015 eV (−0.5%), and in DD-RSH-CAM by −0.023 eV (−0.6%).", "DD-RSH-CAM's share of exact exchange comes from the electronic permittivity in r²SCAN, and wasn't made self-consistent. Fitted to the screening in the random-phase approximation on r²SCAN's bands, its inverse range is 1.19 Å⁻¹.", "The search can still miss a lower structure. In 91 settled defects of a random sample, twelve further random starting structures at each charge that they held lowered the least energy at some Fermi level by over 0.1 eV in 11, in r²SCAN's first supercell. The median of those falls was 0.4 eV (17% of the gap), and the largest 1.9 eV. Counting unstable charges too, 27 of 424 states fell by over 0.1 eV. This record's search had one more round than was tested there, and how often that still misses a structure wasn't measured.", "At a charge of +3, −1 and −2, the search's last stage replaced its earlier state, for a gain of under 0.5 eV. That earlier state could still be the lower in a larger supercell or a hybrid.", "To scale any error here, 0.1 eV is 3.4% of this crystal's gap in HSE06. The tests and other runs of ours that the methods' notes cite mostly used earlier builds of the programs."], "on r²SCAN+rVV10": ["Aligned by the mean electrostatic potential, HSE06's valence-band top lies 0.35 eV below r²SCAN+rVV10's, and its conduction-band bottom 0.18 eV above r²SCAN+rVV10's, whose gap is 2.42 eV with the supercell's settings. Unless it is said below, a deep level stays put while those edges move, so its depth changes by that edge's shift.", "With r²SCAN+rVV10, VASP also relaxed the states that are stable or nearly so in a larger supercell, of 96 atoms whose images lie 14.2 Å apart, and corrected them likewise. That changed their energies by +0.03 eV at +2, +0.03 eV at +1, +0.03 eV at 0, 0.00 eV at −1 and −0.01 eV at −2. The results include those changes, while the structures and the relaxation that follows a capture are the first cell's. Any other charge takes the change of the nearest one that was repeated. Counting from the valence-band top, the first cell alone gave (+2/+1) at 1.21 eV; (+1/0) at 1.89 eV; (0/−1) at 2.93 eV.", "At a charge of +2, it has 6 Se at 2.70 to 2.80 Å, 2 Zn at 2.75 Å and 2 Mg at 2.81 to 2.84 Å. At a charge of +1, with one unpaired electron and 85% of the atoms' spin on one Ru, it has 2 Zn at 2.61 to 2.65 Å, 6 Se at 2.71 to 3.01 Å and 2 Mg at 2.76 to 2.78 Å. At a charge of 0, with two unpaired electrons and 89% of the atoms' spin on one Ru, it has 2 Zn at 2.54 Å, 2 Mg at 2.72 Å and 6 Se at 2.84 to 3.00 Å. At a charge of −1, with one unpaired electron and 84% of the atoms' spin on one Ru, it has 2 Zn at 2.41 to 2.51 Å, 3 Se at 2.49 to 2.78 Å and 2 Mg at 2.79 to 2.89 Å, and one Zn atom has moved 1.7 Å towards it.", "At a charge of +2 the defect can capture an electron from the conduction-band bottom, which frees 1.74 eV. The atoms then move, by 5.1 amu^½ Å in mass-weighted distance, and give 0.49 eV to phonons, so the emission peaks at 1.25 eV. Of that relaxation, 0.12 eV is the correction for the cell's size, mostly for the ions' polarisation beyond it. The motion and its forces are only those within the cell. By the forces that set off that motion, the phonons' mean energy is 21 meV, and so the Huang–Rhys factor is 23. That makes the band 0.24 eV wide at half its height in the cold, and 0.39 eV at 300 K. The two states' parabolas cross 0.78 eV up, which is the classical barrier to capture without light. Any error in HSE06's gap passes into these energies. Stiff modes rule the phonons' mean energy, so the Huang–Rhys factor is a lower bound. This isn't the light of a transition within Ru's own d or f shells, which wasn't calculated. In our tests of an earlier version of this method in GaN, emission peaks were 0.15 to 0.9 eV too low, or 4 to 26% of its gap.", "Where Ru has a partly filled d or f shell, its levels are less sure, since r²SCAN misplaces such a shell.", "With the Fermi level at the valence-band top, the formation energy is 1.62 eV at a charge of +4. By these runs that charge is never stable, and in a larger cell the defect may not keep it.", "At a charge of −2, where it isn't stable, the last carriers may be the band's own, which only so small a cell holds near the defect. The size correction reaches 2.4 eV in the first supercell, so the energy at a charge of +3 is less sure. The level (0/−1) lies inside r²SCAN's own conduction band, and would leave the gap if it moved with that edge to HSE06's. The level (0/−1) lies so near the conduction-band bottom that the charge −1 may not be stable. HSE06 often makes so wide a gap too narrow, by a few tenths of an eV or, in the widest, by over 2 eV, so levels may lie further from one edge or both than is given, and one just inside the true gap may be missed. The edges' error also passes into the formation energies of charged states, and of those with a shallow or localised carrier.", "The chemical potentials rest on energies at 0 K in r²SCAN+rVV10, by our DFT code, of the elements, the host and any competing phases, each relaxed within its symmetry and searched for lower magnetic states in small cells. Those phases were picked from lists of known and predicted crystals by earlier calculations and learned potentials' estimates, so one may have been missed. Unmeasured cells that seem to be only the host with a little of the guest weren't counted."], "on HSE06": ["Our DFT code then relaxed the perfect cell and seven of the defect's structures in HSE06, on the same lattice but without dispersion forces. The perfect cell's atoms moved by up to 0.01 Å, which gained 0.00 eV, and the defect's structures were given the same moves beforehand. The valence-band top and the gap of 2.94 eV are HSE06's by our DFT code for the crystal's own cell, whose atoms were relaxed likewise, but on a k-mesh and with its symmetry kept. That hardly changed the gap.", "At each structure's end our DFT code searched for a lower electronic state, with the net spin free. The atoms were held in that search, so it can miss a state that is lower only once they have moved. For the states that count it found none more than 0.03 eV lower.", "With r²SCAN+rVV10, VASP also relaxed the states that are stable or nearly so in a larger supercell, of 96 atoms whose images lie 14.2 Å apart, and corrected them likewise. That changed their energies by +0.03 eV at +2, +0.03 eV at +1, +0.03 eV at 0, 0.00 eV at −1 and −0.01 eV at −2. HSE06 wasn't run in that cell, and its energies at those charges are given the same changes. Any other charge takes the change of the nearest one that was repeated.", "As the Fermi level rises through the gap, the defect's charge goes from +2 to +1, then 0. (+2/+1) lies 1.18 eV above the valence-band top and 1.76 eV below the conduction-band bottom. (+1/0) lies 1.98 eV above the valence-band top and 0.96 eV below the conduction-band bottom. No negative state was found to be stable in the gap (though the crossing (0/−1) lies only 0.18 eV inside the conduction band).", "Counting from the valence-band top, the study from r²SCAN+rVV10's energies, in the same gap, has (+2/+1) at 1.20 eV; (+1/0) at 1.89 eV; (0/−1) at 2.90 eV.", "At a charge of +2, it has 6 Se at 2.67 to 2.76 Å, 2 Zn at 2.77 Å and 2 Mg at 2.83 Å. At a charge of +1, with one unpaired electron and 78% of the atoms' spin on one Ru, it has 2 Zn at 2.63 to 2.67 Å, 6 Se at 2.68 to 2.99 Å and 2 Mg at 2.77 Å. At a charge of 0, with two unpaired electrons and 83% of the atoms' spin on one Ru, it has 2 Zn at 2.55 Å, 2 Mg at 2.71 Å and 6 Se at 2.82 to 3.00 Å.", "At a charge of −2 it can rearrange, but the best such structure that was found misses being stable by 0.50 eV where it comes nearest: it has 2 Zn at 2.38 to 2.47 Å, 3 Se at 2.52 to 2.88 Å and 3 Mg at 2.71 to 3.01 Å, and one Zn atom has moved 1.8 Å towards it.", "The defect's own relaxation in HSE06 gained 0.04 eV at +4, 0.04 eV at +3, 0.02 eV at +2, 0.01 eV at +1, 0.01 eV at 0, 0.01 eV at −1 and 0.01 eV at −2.", "At a charge of +2 the defect can capture an electron from the conduction-band bottom, which frees 1.76 eV. The atoms then move, by 5.2 amu^½ Å in mass-weighted distance, and give 0.57 eV to phonons, so the emission peaks at 1.19 eV. Of that relaxation, 0.12 eV is the correction for the cell's size, mostly for the ions' polarisation beyond it. The motion and its forces are only those within the cell. By the forces that set off that motion, the phonons' mean energy is 21 meV, and so the Huang–Rhys factor is 27. That makes the band 0.26 eV wide at half its height in the cold, and 0.41 eV at 300 K. The two states' parabolas cross 0.63 eV up, which is the classical barrier to capture without light. Any error in HSE06's gap passes into these energies. Stiff modes rule the phonons' mean energy, so the Huang–Rhys factor is a lower bound. This isn't the light of a transition within Ru's own d or f shells, which wasn't calculated. This hybrid's light, as it's calculated here, wasn't checked against measurement.", "Where Ru has a partly filled d or f shell, its levels are less sure, since its starting structures and spins come from semilocal functionals, and a hybrid too can misplace such a shell.", "HSE06 often makes so wide a gap too narrow, by a few tenths of an eV or, in the widest, by over 2 eV, so levels may lie further from one edge or both than is given, and one just inside the true gap may be missed."], "on DD-RSH-CAM": ["Our DFT code then relaxed the perfect cell and eight of the defect's structures in DD-RSH-CAM, on the same lattice but without dispersion forces. The perfect cell's atoms moved by up to 0.02 Å, which gained 0.04 eV, and the defect's structures were given the same moves beforehand. The valence-band top and the gap of 3.75 eV are DD-RSH-CAM's by our DFT code for the crystal's own cell, whose atoms were relaxed likewise, but on a k-mesh and with its symmetry kept. That widened the gap by 0.01 eV. DD-RSH-CAM's share of exact exchange falls from 100% at short range to 19% at long range, which is the inverse of the crystal's electronic permittivity, and is half way between at 0.4 Å.", "At each structure's end our DFT code searched for a lower electronic state, with the net spin free. The atoms were held in that search, so it can miss a state that is lower only once they have moved. For the states that count it found none more than 0.03 eV lower.", "With r²SCAN+rVV10, VASP also relaxed the states that are stable or nearly so in a larger supercell, of 96 atoms whose images lie 14.2 Å apart, and corrected them likewise. That changed their energies by +0.03 eV at +2, +0.03 eV at +1, +0.03 eV at 0, 0.00 eV at −1 and −0.01 eV at −2. DD-RSH-CAM wasn't run in that cell, and its energies at those charges are given the same changes. Any other charge takes the change of the nearest one that was repeated.", "No negative state was found to be stable in the gap (though the crossing (0/−1) lies only 0.29 eV inside the conduction band).", "Counting from the valence-band top, the study from r²SCAN+rVV10's energies, in HSE06's gap of 2.9 eV, has (+2/+1) at 1.20 eV; (+1/0) at 1.89 eV; (0/−1) at 2.90 eV. That puts (+2/+1) 1.74 eV, (+1/0) 1.05 eV and (0/−1) 0.04 eV below HSE06's conduction-band bottom.", "At a charge of +2, it has 6 Se at 2.66 to 2.74 Å, 2 Zn at 2.79 Å and 2 Mg at 2.83 Å. At a charge of +1, with one unpaired electron and 81% of the atoms' spin on one Ru, it has 2 Zn at 2.65 to 2.69 Å, 6 Se at 2.69 to 2.98 Å and 2 Mg at 2.76 Å. At a charge of 0, with two unpaired electrons and 86% of the atoms' spin on one Ru, it has 2 Zn at 2.56 Å, 2 Mg at 2.70 Å and 6 Se at 2.83 to 2.98 Å.", "At a charge of −2 it can rearrange, but the best such structure that was found misses being stable by 0.51 eV where it comes nearest: it has 2 Zn at 2.39 to 2.49 Å, 3 Se at 2.50 to 2.87 Å and 3 Mg at 2.70 to 3.01 Å, and one Zn atom has moved 1.8 Å towards it.", "The defect's own relaxation in DD-RSH-CAM gained 0.08 eV at +4, 0.07 eV at +3, 0.03 eV at +2, 0.02 eV at +1, 0.02 eV at 0, 0.02 eV at −1 and 0.02 eV at −2.", "Of that relaxation, 0.12 eV is the correction for the cell's size, mostly for the ions' polarisation beyond it. The motion and its forces are only those within the cell. By the forces that set off that motion, the phonons' mean energy is 22 meV, and so the Huang–Rhys factor is 29. That makes the band 0.27 eV wide at half its height in the cold, and 0.44 eV at 300 K. The two states' parabolas cross 1.1 eV up, which is the classical barrier to capture without light. Any error in DD-RSH-CAM's gap passes into these energies. Stiff modes rule the phonons' mean energy, so the Huang–Rhys factor is a lower bound. This isn't the light of a transition within Ru's own d or f shells, which wasn't calculated. This hybrid's light, as it's calculated here, wasn't checked against measurement.", "Where Ru has a partly filled d or f shell, its levels are less sure, since its starting structures and spins come from semilocal functionals, and a hybrid too can misplace such a shell."]}, "run_times": ["HSE06 single point, with a search for lower states, in our DFT code, 2 runs (48 to 49 atoms): 156 to 737 s each on 8 vCPUs (AMD EPYC).", "HSE06 relaxation, with a search for lower states, in our DFT code, 8 runs (48 to 49 atoms): 118 to 940 s each on 8 vCPUs (AMD EPYC, Intel Xeon).", "HSE06 band edges of the host in our DFT code, 2 runs (4 atoms): 14 to 16 s each on 16 vCPUs (Intel Xeon).", "HSE06 relaxation of the host's own cell in our DFT code (4 atoms): 27 s on 8 vCPUs (Intel Xeon).", "DD-RSH-CAM single point, with a search for lower states, in our DFT code, 2 runs (48 to 49 atoms): 290 to 685 s each on 8 vCPUs (AMD EPYC).", "DD-RSH-CAM relaxation, with a search for lower states, in our DFT code, 9 runs (48 to 49 atoms): 184 to 6,711 s each on 8 vCPUs (AMD EPYC, Intel Xeon).", "DD-RSH-CAM band edges of the host in our DFT code, 2 runs (4 atoms): 7 to 30 s each on 16 vCPUs (AMD EPYC, Intel Xeon).", "DD-RSH-CAM relaxation of the host's own cell in our DFT code (4 atoms): 16 s on 8 vCPUs (Intel Xeon).", "HSE06 single point of a reference in our DFT code (2 atoms): 35 s on 8 vCPUs (AMD EPYC).", "r²SCAN+rVV10 single point, with a search for lower states, in our DFT code, 5 runs (48 to 49 atoms): 41 to 257 s each on 8 vCPUs (AMD EPYC, Intel Xeon).", "r²SCAN+rVV10 single point of a reference in our DFT code (2 atoms): 4 s on 8 vCPUs (AMD EPYC).", "G₀W₀ of the host in our DFT code (4 atoms): 22 s on 16 vCPUs (Intel Xeon).", "G₀W₀ of a doped supercell in our DFT code (49 atoms): 66 s on 16 vCPUs (AMD EPYC)."]}